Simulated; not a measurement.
{"formula": "Na2CrVSe4", "space_group": "P2/m", "property": "magnetic ordering temperature, exchange couplings and magnons", "method": {"name": "r²SCAN fit to collinear orders' energies, with a classical Monte Carlo", "program": "The DFT code and UppASD 6.0.2", "known_error": "On insulators in our tests, it came within a quarter of the measured ordering temperature for 8 of 17, and was mostly too high."}, "notes": ["These values belong to the calculated collinear order, which may well not be the real one, and another order would have others.", "The couplings are from the energies of collinear orders, with the relaxed crystal held. 25 runs were made, in cells of up to 32 atoms. The k-meshes have 32 to 120 points.", "The Curie–Weiss temperature is much rougher than an ordering temperature, and can have the wrong sign where couplings compete.", "A coupling's neighbours are the number of such pairs that an atom of its first site has, on average.", "For Cr, Mn, Fe and Ni, r²SCAN's couplings are about 1.2 to 2.2 times too strong (judging by Alaei et al., arXiv:2504.15764). Classical spins order too low, which partly hides that in the temperature.", "The remaining notes are on the crystal's structure and ground state.", "r²SCAN can choose the wrong magnetic order, or give one to a crystal that really has none."], "caution": "Some of these results are doubtful; see the notes after them.", "structure": {"cell": {"a": 6.544, "b": 3.739, "c": 7.155, "beta": 107.68}, "sites": [["Na", "1a", 0, 0, 0], ["Na", "1e", 0.5, 0.5, 0], ["Cr", "1f", 0, 0.5, 0.5], ["V", "1g", 0.5, 0, 0.5], ["Se", "2m", 0.2316, 0, 0.7048], ["Se", "2n", 0.2622, 0.5, 0.294]], "relaxed_in": "r²SCAN", "starting_structure": "a calculated one from the Alexandria database"}, "values": {"curie_temperature_K": 111, "mean_field_temperature_K": 203, "curie_weiss_temperature_K": 188, "model_keeps_the_order": true, "magnon_bandwidth_meV": 76, "spin_wave_stiffness_meV_Å2": 58, "exchange_stiffness_pJ_per_m": 0.7, "mean_spins_with_what_they_induce_μB": {"Cr": 3.0, "V": 2.0}, "chief_couplings": [{"pair": "Cr–Cr", "distance_Å": 3.74, "neighbours": 2, "J_meV": 9.3}, {"pair": "Cr–Cr", "distance_Å": 7.48, "neighbours": 2, "J_meV": -1.9}, {"pair": "Cr–Cr", "distance_Å": 7.54, "neighbours": 4, "J_meV": -0.9}, {"pair": "V–V", "distance_Å": 3.74, "neighbours": 2, "J_meV": 9.2}, {"pair": "V–V", "distance_Å": 7.54, "neighbours": 4, "J_meV": -0.9}, {"pair": "Cr–V", "distance_Å": 3.77, "neighbours": 4, "J_meV": 8.9}, {"pair": "Cr–V", "distance_Å": 6.49, "neighbours": 4, "J_meV": 0.8}, {"pair": "Cr–V", "distance_Å": 7.15, "neighbours": 4, "J_meV": 0.2}]}, "ground_state": {"method": "r²SCAN", "program": "dft", "energy_above_hull_meV_per_atom": 1, "magnetic_order": "ferromagnetic", "kind_of_order_is_decided_in_this_method": false}, "notes_on_the_results": {"notes": ["They are fitted to E = −Σ J e·e over pairs of unit vectors, so a positive J favours parallel spins. There are 13 couplings, out to 7.5 Å, which take in those of longer bonds. Of the couplings, 5 are too small to tell from none, and taken as none. The fit misses the energies by 0.40 meV per spin, where those energies span 40 meV per spin.", "All of one atom's couplings add up to: Cr +50.5, V +54.2 meV.", "In the model this order is stable against every small turn, so no spiral, canting or other order lies lower.", "In one direction its order has next to no stiffness, since its layers or chains are hardly coupled or since couplings cancel, and a lone layer or chain of such spins never quite orders. So the Monte Carlo's figure is only an estimate: the temperature at which the order spreads across the finite sample that was simulated, or across one of its layers. Whether and where the real crystal orders would depend on its anisotropy and on quantum fluctuations, which are left out.", "The magnons are from linear spin-wave theory without anisotropy. Their stiffness is the geometric mean of three principal values that run from 15 to 130 meV Å².", "With the same couplings, quantum spins that all had one S would have mean-field and Curie–Weiss temperatures (S + 1)/S times as large as these classical ones. But the model's moments differ in size, and if the real spins do too, no such factor holds.", "The remaining notes are on the crystal's structure and ground state.", "The magnetic order is undecided, since the lowest states are too close to rank with confidence.", "The gap depends on the order: in r²SCAN and on the same k-points, another state, with opposed spins and no net moment, has a gap that is 0.08 eV wider.", "Calculated moments can open a gap as narrow as this crystal's in one that is really a metal, as r²SCAN's do in TaSe₂, though a real gap may also be wider."]}, "run_times": {"this_property": ["r²SCAN single point, 2 runs (8 atoms, 120 k-points, spin-polarised): 33 to 34 s each on 4 vCPUs (Intel Xeon).", "r²SCAN single point, 23 runs (spin-polarised): from 13 s (16 atoms, 70 k-points) to 5.7 min (32 atoms, 36 k-points) on 16 vCPUs, summing to 22 min.", "UppASD, classical Heisenberg Monte Carlo temperature scan with the model's ground state and spin waves (2 spins and 19 couplings per cell, supercells of some thousands of spins): 23 s on 16 vCPUs (AMD EPYC).", "Together these used 6.1 vCPU-hours."]}}